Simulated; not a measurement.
{"formula": "YTiAsO", "space_group": "P4/nmm", "property": "relaxed structure and formation energy", "method": {"name": "r²SCAN", "program": "dft", "known_error": "On compounds other than oxides and halides in our tests, it missed measured formation enthalpies by 0.06 eV per atom and volumes by 1.6% on average. Its competing phases and elements may have used any of our builds. Put on one zero, their energies agreed within 0.13 meV per atom in nine of ten, but about one magnetic run in fifty ended in another state."}, "notes": ["A learned potential took the relaxation's first steps, and DFT finished it. No distortion of lower symmetry was looked for, except any that an order of spins or orbitals brings, so the crystal may be unstable against one.", "The hull is built from a list of measured and predicted phases of these elements, in the same method. Most of those were relaxed by a learned potential and then loosely by DFT, which in a few left the potential's cell as it was.", "In our tests the cohesive energies of 22 transition metals missed by 0.4 eV per atom on average, and a compound carries its elements' errors in proportion.", "The states at the Fermi level are averaged over about 0.1 eV.", "Our list of phases has no other structure of this formula, so none was compared."], "structure": {"origin_choice": 2, "cell": {"a": 4.01, "c": 8.683}, "sites": [["Y", "2c", 0.25, 0.25, 0.3793], ["Ti", "2a", 0.75, 0.25, 0], ["As", "2c", 0.25, 0.25, 0.8193], ["O", "2b", 0.75, 0.25, 0.5]], "relaxed_in": "r²SCAN", "before_relaxation": {"source": "a calculated one from the Open Quantum Materials Database", "space_group": "P4/nmm", "origin_choice": 2, "cell": {"a": 4.014, "c": 8.671}, "sites": [["Y", "2c", 0.25, 0.25, 0.3773], ["Ti", "2a", 0.75, 0.25, 0], ["As", "2c", 0.25, 0.25, 0.8181], ["O", "2b", 0.75, 0.25, 0.5]]}}, "values": {"formation_energy_eV_per_atom": -2.231, "energy_above_hull_meV_per_atom": 110, "cohesive_energy_eV_per_atom": 5.86, "band_gap_eV": 0.0, "states_at_fermi_level_per_eV_per_atom": 0.47, "unenhanced_sommerfeld_coefficient_mJ_per_K2_per_mol_of_atoms": 1.1, "density_g_per_cm3": 5.42, "volume_Å3_per_atom": 17.45, "magnetic_order": "none", "list_of_orders": [{"order": "parallel spins", "energy_meV_per_magnetic_atom": -1.2}, {"order": "no moments", "energy_meV_per_magnetic_atom": 0}], "dimensions_of_bonding": 3, "is_polar": false, "nearest_neighbours_Å": {"Y–O": 2.26, "Ti–As": 2.55}, "neighbours": {"Y": "4 O at 2.26 Å and 4 As at 3.32 Å [1 more As at 3.82 Å]", "Ti": "4 As at 2.55 Å and 4 Ti at 2.84 Å [TiAs₄ tetrahedron, angles 104 to 112°]", "As": "4 Ti at 2.55 Å and 4 Y at 3.32 Å", "O": "4 Y at 2.26 Å"}, "shortest_distances_of_other_pairs_Å": {"Y–Y": 3.53, "Y–Ti": 3.86}, "lowest_mixture_of_other_formulas": [{"formula": "Ti3As2", "space_group": "Pnma", "share_of_atoms": 0.417, "formation_energy_eV_per_atom": -1.021, "structure_is_by_analogy": true}, {"formula": "Y2O3", "space_group": "Ia-3", "share_of_atoms": 0.417, "formation_energy_eV_per_atom": -3.871, "structure_is_from": "the Materials Project"}, {"formula": "YAs", "space_group": "Fm-3m", "share_of_atoms": 0.167, "formation_energy_eV_per_atom": -1.816, "structure_is_from": "the Materials Project"}], "energy_above_that_mixture_meV_per_atom": 110}, "notes_on_the_results": {"notes": ["Through its 4 As and 4 O, Y shares faces with 4 Y, edges with 4 Y and 4 Ti, and corners with 4 Y and 8 Ti. Through its 4 As, Ti shares edges with 4 Y and 4 Ti, and corners with 8 Y and 4 Ti (Ti–As–Ti 104°).", "The formation energy is relative to hcp Y (ferromagnetic in r²SCAN, unlike the real metal; the moments lower that metal by about 40 meV per Y atom), ω-Ti (lower in r²SCAN than its usual form), black As (not its usual form) and O₂ molecules.", "This is the lowest state found from seven collinear starts. The list's distances and energies, per Ti, are from rougher runs with fewer k-points, on the structure relaxed from parallel spins. With the two compared states relaxed and with the full k-points, the lowest of them loses its moments."]}, "run_times": {"relaxation_and_ground_state": ["The learned potential PET-MAD, first guess at the structure, which DFT may not use (8 atoms): 10 s on 4 vCPUs (AMD EPYC).", "r²SCAN single point, 10 runs: from 6 s (8 atoms, 216 k-points, light settings) to 29 s (8 atoms, 216 k-points, spin-polarised, light settings) on 4 vCPUs, summing to 2.7 min.", "r²SCAN single point, 2 runs (16 atoms, spin-polarised, light settings): 9 s (128 k-points) and 22 s (108 k-points) on 16 vCPUs (AMD EPYC).", "r²SCAN relaxation, 5 runs (8 atoms): from 8 s (576 k-points, 4 steps) to 17 s (576 k-points, spin-polarised, 4 steps) on 16 vCPUs (AMD EPYC), summing to 67 s.", "r²SCAN single point with band energies (8 atoms, 294 k-points, bands at 160 k-points): 16 s on 4 vCPUs (AMD EPYC).", "Together these used 39 vCPU-minutes."]}}